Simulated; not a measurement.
{"formula": "NiTi(PO4)2", "space_group": "R3", "property": "electronic permittivity and Born charges", "method": {"name": "HSE06 perturbation theory, with the ions held, on the structure from r²SCAN+U (U = 2.4 eV on Ni and 1.4 eV on Ti), in its magnetic order", "program": "dft", "known_error": "In our tests of HSE06 on 15 magnetic insulators, beside four in which it gave no value or didn't finish, the electronic permittivity was typically 6% from the measured one, and no crystal's mean error was much over 10%, except in two compounds of Eu, whose values were 20 and 51% too high."}, "notes": ["The indices and the reflectance, at normal incidence, hold well below the gap and above the vibrations, and the polarisability is by Clausius and Mossotti's relation. A single permittivity is a mean over directions, and the single index and the reflectance follow from the mean electronic permittivity. The principal indices are listed lowest first, and the birefringence is their spread.", "Tensors have x along a and y in the plane of a and b, and a Born tensor is that of the atom at its site's listed position, with a row for each direction of the field. An element's sites are numbered in the structure's order.", "The structure's stability wasn't tested in HSE06.", "The remaining notes are on the crystal's structure and ground state.", "In our tests on oxides of divalent Mn or Ni, the gap in r²SCAN with a U was mostly too narrow, by up to 1.8 eV.", "r²SCAN+U can choose the wrong magnetic order, or give one to a crystal that really has none."], "values": {"electronic_permittivity": 3.33, "refractive_index": 1.82, "principal_refractive_indices": [1.821, 1.821, 1.833], "birefringence": 0.012, "reflectance_below_the_gap": 0.085, "electronic_polarisability_Å3_per_formula_unit": 14.9, "electronic_permittivity_tensor": [[3.32, 0, 0], [0, 3.32, 0], [0, 0, 3.36]], "born_charges_e": [{"site": "Ni1", "mean": 2.43, "tensor": [[2.22, 0.13, 0], [-0.13, 2.22, 0], [0, 0, 2.85]]}, {"site": "Ni2", "mean": 2.36, "tensor": [[2.31, 0.1, 0], [-0.1, 2.31, 0], [0, 0, 2.44]]}, {"site": "Ni3", "mean": 2.38, "tensor": [[1.98, -0.15, 0], [0.15, 1.98, 0], [0, 0, 3.16]]}, {"site": "Ti1", "mean": 5.53, "tensor": [[5.67, -0.28, 0], [0.28, 5.67, 0], [0, 0, 5.24]]}, {"site": "Ti2", "mean": 5.43, "tensor": [[5.39, -0.22, 0], [0.22, 5.39, 0], [0, 0, 5.52]]}, {"site": "Ti3", "mean": 5.5, "tensor": [[5.4, 0.16, 0], [-0.16, 5.4, 0], [0, 0, 5.71]]}, {"site": "P1", "mean": 4.5, "tensor": [[5.23, -0.13, 0.07], [-0.29, 4.17, 0.27], [0.28, -0.4, 4.1]]}, {"site": "P2", "mean": 4.22, "tensor": [[4.59, 0.19, 0.61], [0.03, 4.69, 0.65], [-0.45, 0.79, 3.39]]}, {"site": "O1", "mean": -2.23, "tensor": [[-1.62, 1.07, -0.99], [0.96, -2.87, 1.67], [-0.84, 1.29, -2.2]]}, {"site": "O2", "mean": -2.21, "tensor": [[-1.48, 0.81, 0.73], [0.94, -2.63, -1.39], [0.79, -1.49, -2.5]]}, {"site": "O3", "mean": -2.18, "tensor": [[-1.49, 0.92, 0.06], [1.0, -3.25, -0.35], [0.32, -0.64, -1.79]]}, {"site": "O4", "mean": -2.19, "tensor": [[-2.11, 1.43, -0.18], [1.12, -2.57, 0.17], [-0.28, 0.37, -1.89]]}, {"site": "O5", "mean": -1.6, "tensor": [[-1.31, -0.32, 0.28], [-0.22, -1.69, 0.44], [0.36, 0.44, -1.79]]}, {"site": "O6", "mean": -2.16, "tensor": [[-3.15, 0.14, 1.53], [0.12, -1.03, -0.05], [1.51, 0.05, -2.32]]}, {"site": "O7", "mean": -1.87, "tensor": [[-2.99, 0.16, 0.26], [0.43, -1.14, 0.01], [0.05, -0.05, -1.5]]}, {"site": "O8", "mean": -2.16, "tensor": [[-1.47, -0.98, -0.21], [-0.98, -3.21, -0.31], [-0.32, -0.49, -1.8]]}]}, "structure": {"cell": {"a": 8.543, "c": 20.365}, "sites": [["Ni", "3a", 0, 0, 0], ["Ni", "3a", 0, 0, 0.1381], ["Ni", "3a", 0, 0, 0.4992], ["Ti", "3a", 0, 0, 0.3527], ["Ti", "3a", 0, 0, 0.6427], ["Ti", "3a", 0, 0, 0.8556], ["P", "9b", 0.0379, 0.6681, 0.4149], ["P", "9b", 0.0387, 0.3714, 0.9121], ["O", "9b", 0.0062, 0.1923, 0.3073], ["O", "9b", 0.0044, 0.8109, 0.8096], ["O", "9b", 0.0196, 0.1822, 0.9234], ["O", "9b", 0.0177, 0.8373, 0.4236], ["O", "9b", 0.1303, 0.4626, 0.8504], ["O", "9b", 0.1592, 0.6924, 0.3556], ["O", "9b", 0.1659, 0.6895, 0.7357], ["O", "9b", 0.1641, 0.4907, 0.2425]], "relaxed_in": "r²SCAN+U (U = 2.4 eV on Ni and 1.4 eV on Ti)", "starting_structure": "a calculated one from the Materials Project"}, "ground_state": {"method": "r²SCAN+U", "program": "dft", "energy_above_hull_meV_per_atom": 23, "magnetic_order": "antiferromagnetic"}, "run_times": {"this_property": ["HSE06 single point (72 atoms, 2×2×2 k-mesh, spin-polarised): 3.8 min on 16 vCPUs (Intel Xeon).", "HSE06 DFPT permittivity and Born charges with their ground state (72 atoms, 2×2×2 k-mesh, further k-points of its own for the field's response, spin-polarised): 16 min on 32 vCPUs (Intel Xeon).", "Together these used 9.7 vCPU-hours."]}}